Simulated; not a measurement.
{"property": "capture of carriers at a defect's level", "host": "bixbyite In₂O₃", "formula": "In2O3", "space_group": "Ia-3", "defect": "W on a site of In next to an interstitial O", "symbol": "W_In–O_i", "level": "(+2/+1)", "lies_on": "site 2 of In's 2 kinds (6 O at a mean 2.19 Å in the crystal)", "series": ["Capture at the levels of W_In–O_i in bixbyite In₂O₃", "Capture at the (+2/+1) level of W_In in bixbyite In₂O₃, alone and with a neighbouring defect", "Capture at the (+2/+1) level of O_i in bixbyite In₂O₃, alone and with a neighbouring defect"], "method": "Every value is calculated by DFT, and not measured, in our plane-wave PAW DFT code. Each is under its method's name: the screened hybrid HSE06; DD-r²SCAN, which is r²SCAN with a share of 1/ε∞ = 0.232 of unscreened exact exchange; the middle-range hybrid HISS; or plain r²SCAN, whose gap is too narrow. The cell has 160 sites, on r²SCAN's lattice, with one mean-value k-point and smooth cutoffs centred on 510 eV (HSE06 and HISS) and 540 eV (DD-r²SCAN and r²SCAN). Each charge's start came from a search of many sites, shapes and spins in r²SCAN and HSE06, on an earlier build. HSE06 relaxed those starts. To find two states that a downhill path joins, one charge's structure is then given the other charge and relaxed. Each method relaxed both states at those spins, and followed each along the line through the minima, with closed shells kept unpolarised. Lower electronic states were searched for at both minima's structures, and not at the other points. The points take a looser SCF tolerance than the default, which moved a test's energy by under 0.2 meV. Where the carrier leaves its orbital on the defect, the difference of the two curves is extended as a straight line. Levels have Kumagai and Oba's correction (Phys. Rev. B 89, 195205), and count from that method's own band edges. The ions beyond the cell are added, as a second vibration that a point charge displaces, to the relaxation energies, Huang–Rhys factors, light, barriers and cross-sections. Cross-sections follow Alkauskas, Yan and Van de Walle (Phys. Rev. B 90, 075202), on each method's anharmonic curves. All take HSE06's electron–phonon coupling with the bands within 26 meV of the edge, uncorrected for the cell's charge, and a point charge's Sommerfeld factor at HSE06's harmonic mean mass. That analysis is by our own code. There is no spin–orbit coupling, dispersion term, vibrational entropy or narrowing of the gap by vibrations.", "lab_check": {"result": "This kind missed most of the marks that were set before it was compared with measurements. Only its levels passed. The figures are HSE06's, mostly for Si, Ge and GaN, and no gate oxide or silicon nitride was checked.", "levels": "Passed in HSE06 and DD-r²SCAN, and missed in the other two. 55 of 57 were found, and missed by 0.13 eV on average (10% of the gap), and by up to 0.67. DD-r²SCAN's missed by 0.13, HISS's by 0.18 and r²SCAN's by 0.28. Differences within a host missed by 0.14 eV, which is 90% of their mean size, though those over 0.2 eV had the right sign in 93% of pairs. The only three in oxides (Ga₂O₃ and ZnO) were all about 0.4 eV too shallow (34 to 71% of their depth). HSE06's gaps of GaN and AlN are 8% too narrow, and the other hybrids' 5 to 16% too wide. Oxides' gaps may be further off.", "relaxation_energies": "Missed. 20 were too large by 0.17 eV on average (53% of the measured mean), as an offset and not a factor, and the other hybrids' were larger still. In GaN about 0.07 eV of that comes from how the measured ones are defined. Changes within a host were good to 28%, and those over 0.1 eV had the right sign in 96% of pairs. Ten phonon energies were 37% too low, largely as they leave out the ions beyond the cell.", "light": "Missed. All 16 energies were too low, by 0.45 eV on average (17%; DD-r²SCAN's missed by 12% and HISS's by 11%) and by up to 1.3 in ZnO, though changes over 0.2 eV within a host all had the right sign. Ten widths in GaN were within 11% on average, but their order was unreliable.", "cross_sections": "Missed badly. 30 of 44 got a value. The 16 that release under three times their relaxation energy were off by a median factor of 10, and by up to 10⁵. The other 14 were off by a median factor of about 6,000, and by up to 10¹⁰ or more, nearly all too low, as were all 7 at attractive centres.", "barriers": "Missed. The cross-sections' own had a value for only 11, which missed by 0.02 eV on average, or as much as their size. Of the 16 classical barriers on the curves, 8 were under 0.1 eV, and the rest were 0.12 to 2.3 eV. So a high barrier or a small cross-section here doesn't show that the real capture is slow."}, "known_error": "A random sample, of 69 levels of 25 defects, was repeated in HSE06 in a cell about twice as large, at one k-point. In gaps over 2 eV the levels moved by 0.3% of the gap on average, the relaxation energies by 1.5% of their mean and the barriers by 5% of theirs. In narrower gaps those were 1.3%, 7% and 27%, the last mostly in a few cases. Cross-sections typically moved under twofold, but at worst by over 10⁵ (in Ge). By the later, fuller set of those repeats, about one in nine distances between the minima, and one in seven Huang–Rhys factors, moved by 10% or more. Searching 26 crossings in all coordinates changed their barriers by about 20% of their mean, and lowered 5 by over 0.1 eV. In a small cell, VASP's HSE06 repeated 172 sums of the two relaxation energies to 0.3% of their mean in the wider gaps, and to 0.5% in the narrower. In one more it ended in another electronic state, and was 55% higher. A barrier that rests on an extended curve is rough. Searching 61 defects again, with three times the random moves, found a lower state at 7 of their 183 stable charges (4%).", "definitions": "Q is the mass-weighted distance along the straight line from the higher charge's minimum (x = 0) to the lower's (x = 1). A charge's relaxation energy is its energy at the other's structure above its own minimum. Its phonon energy is from the cell's curvature along Q about that minimum, and its Huang–Rhys factor counts the phonons in its relaxation. A barrier on the curves is the least classical energy at which the two states meet, with the carrier at its band's edge. Tunnelling or a crossing off the line can make a real activation energy far lower, and a repulsive centre's field adds to it. Marcus's is (released − λ)²/4λ, for the mean relaxation energy λ, where the two are within twofold. A capture is inverted if it releases more than the final charge's relaxation energy. Light's energies are vertical ones, between the level and that band's edge. They're given where they lie in the gap and both charges keep the carrier on the defect, and don't show that it glows. A width is at half height, for a Gaussian. It takes one vibration along the line for all those in the cell, and so is narrower than they would give wherever soft and stiff ones both take part. A cross-section is for direct capture by many phonons alone, into one final structure, and is the coefficient over √(3kT/m), with the density-of-states mass. It leaves out capture through excited or hydrogen-like states, other vibrations, Auger capture and light, so a real one can be far larger. The carrier is taken to be in its band, though many oxides trap holes by themselves. A host's atom between the sites, with an empty site beside it, has sometimes just swung aside by about 1 Å, with its bonds whole. A small v is a vacancy.", "notes_with_values_in_HSE06_unless_they_name_another_method": ["In this host HSE06 traps a hole with no defect, about 0.12 eV from its band's edge. So a defect binds one only by as much as its level is deeper than that.", "Some of these results are doubtful; see the notes after them."], "band_gap_eV": {"HSE06": 2.6, "DD-r²SCAN": 3.52, "HISS": 3.55, "r²SCAN": 1.67}, "level_above_valence_band_eV": {"HSE06": 0.91, "DD-r²SCAN": 1.36, "HISS": 1.28, "r²SCAN": 0.26}, "distance_between_the_minima_u½Å": {"HSE06": 4.01, "DD-r²SCAN": 4.21, "HISS": 4.22, "r²SCAN": 3.7}, "longest_move_of_an_atom_Å": {"HSE06": 0.37, "DD-r²SCAN": 0.38, "HISS": 0.38, "r²SCAN": 0.33}, "part_of_each_relaxation_energy_from_ions_beyond_the_cell_eV": 0.22, "states": [{"charge": 2, "net_spin_μB": 1, "structure_in_HSE06": "One O lies between the sites, with 1 W at 1.89 Å, 4 O at 2.02 to 2.60 Å and 1 In at 2.21 Å. One W lies on a 6-fold site of In, with 7 O at 1.87 to 2.09 Å. Those two atoms are 1.89 Å apart. Of the host's other atoms, these have drawn apart: In–O from 2.21 to 3.06 Å.", "relaxation_is_a_rough_one_from_an_extended_curve_in": "r²SCAN", "relaxation_energy_eV": {"HSE06": 1.31, "DD-r²SCAN": 1.48, "HISS": 1.63, "r²SCAN": 1.16}, "phonon_energy_meV": {"HSE06": 30, "DD-r²SCAN": 31, "HISS": 32, "r²SCAN": 28}, "Huang_Rhys_factor": {"HSE06": 39.0, "DD-r²SCAN": 44.0, "HISS": 47.0, "r²SCAN": 37.0}}, {"charge": 1, "net_spin_μB": 0, "structure_in_HSE06": "One O lies between the sites, with 1 W at 1.81 Å, 2 In at 2.21 to 2.33 Å and 5 O at 2.31 to 2.80 Å. One W lies on a 6-fold site of In, with 7 O at 1.81 to 2.34 Å. Those two atoms are 1.81 Å apart. Of the host's other atoms, these have drawn apart: In–O from 2.21 to 3.08 Å.", "relaxation_energy_eV": {"HSE06": 1.75, "DD-r²SCAN": 1.86, "HISS": 1.97, "r²SCAN": 1.44}, "phonon_energy_meV": {"HSE06": 27, "DD-r²SCAN": 26, "HISS": 27, "r²SCAN": 27}, "Huang_Rhys_factor": {"HSE06": 60.0, "DD-r²SCAN": 65.0, "HISS": 68.0, "r²SCAN": 49.0}}], "electron_capture": {"reaction": "W_In–O_i(+2) + e⁻ → W_In–O_i(+1)", "centre": "attractive", "energy_released_eV": {"HSE06": 1.7, "DD-r²SCAN": 2.16, "HISS": 2.27, "r²SCAN": 1.41}, "barrier_on_the_curves_eV": {"HSE06": 0.0, "DD-r²SCAN": 0.01, "HISS": 0.01, "r²SCAN": 0.0}, "Marcus's_barrier_eV": {"HSE06": 0.0, "DD-r²SCAN": 0.04, "HISS": 0.03, "r²SCAN": 0.0}, "emitted_light_eV": {"DD-r²SCAN": 0.3, "HISS": 0.3}, "doubts_on_the_cross_section": "The coupling along the line is very weak, as it is where symmetry forbids it, so other vibrations, or a band just past the edge, may carry the capture. The coupling was taken at a minimum beyond the stretch over which the curves follow one orbital, so it may be another orbital's. An attractive centre often captures much faster through its hydrogen-like states.", "direct_multiphonon_cross_section_at_300_K_cm²": {"HSE06": 1.5e-15, "DD-r²SCAN": 1.2e-15, "HISS": 1.2e-15, "r²SCAN": 1.4e-15}, "its_range_among_the_hybrids_in_decades": 0.1, "in_HSE06": {"coupling_eV_per_u½Å": 0.0026, "coupling_taken_at": "W_In–O_i(+1)", "Sommerfeld_factor_at_300_K": 14.0, "coefficient_at_300_K_cm³_per_s": 3.7e-08, "cross_section_cm²": {"150 K": 3.6e-15, "450 K": 8.4e-16}, "its_activation_energy_near_300_K_eV": -0.04}}, "hole_capture": {"reaction": "W_In–O_i(+1) + h⁺ → W_In–O_i(+2)", "centre": "repulsive", "energy_released_eV": {"HSE06": 0.91, "DD-r²SCAN": 1.36, "HISS": 1.28, "r²SCAN": 0.26}, "barrier_rests_on_an_extended_curve_in": "HSE06 and r²SCAN", "barrier_on_the_curves_eV": {"HSE06": 0.06, "DD-r²SCAN": 0.0, "HISS": 0.03, "r²SCAN": 0.19}, "Marcus's_barrier_eV": {"HSE06": 0.06, "DD-r²SCAN": 0.01, "HISS": 0.04, "r²SCAN": 0.21}, "absorbed_light_that_frees_the_carrier_eV": {"DD-r²SCAN": 3.22, "HISS": 3.25}, "doubts_on_the_cross_section": "A point charge overstates the repulsion of so heavy or weakly screened a carrier.", "direct_multiphonon_cross_section_at_300_K_cm²": {"HSE06": 7.3e-22, "DD-r²SCAN": 7.9e-21, "HISS": 2.4e-21, "r²SCAN": 2.9e-24}, "its_range_among_the_hybrids_in_decades": 1.0, "in_HSE06": {"coupling_eV_per_u½Å": 0.0049, "coupling_taken_at": "W_In–O_i(+2)", "Sommerfeld_factor_at_300_K": 3.1e-06, "coefficient_at_300_K_cm³_per_s": 3.8e-15, "cross_section_cm²": {"150 K": 7e-24, "450 K": 6.3e-21}, "its_activation_energy_near_300_K_eV": 0.15}}, "agreement_between_methods": {"the_level_lies": {"in the gap's lower half": "HSE06, DD-r²SCAN, HISS and r²SCAN"}, "the_lower_barrier_on_the_curves_is": {"the electron's": "HSE06 and r²SCAN", "neither, within 0.05 eV or both too high": "DD-r²SCAN and HISS"}, "the_electron's_capture_is": {"not inverted": "HSE06 and r²SCAN", "inverted": "DD-r²SCAN and HISS"}, "the_hole's_capture_is": {"not inverted": "HSE06, DD-r²SCAN, HISS and r²SCAN"}, "range_of_λ_among_the_hybrids_as_percent_of_its_mean": 16}, "atoms_in_HSE06": {"orbital_that_takes_the_carrier": "By Löwdin's projections at x = 0.5 and one k-point, which can make like atoms differ, it has 40% on O3 (mostly p) and 39% on O1 (mostly p), and 1% on the half of the atoms that is furthest from the defect.", "bonds_and_near_distances_that_change_most_Å_from_+2_to_+1": ["In2–O1 2.695 → 2.333", "O1–O3 2.03 → 2.38", "O5–W1 2.012 → 2.341", "O5–In5 2.317 → 2.193", "In3–O4 2.359 → 2.244", "O5–In6 2.299 → 2.185", "O5–In4 2.267 → 2.168"], "columns": "atom | place at x = 0, in Å from the defect's middle | move to x = 1, in Å | moments at x = 0 and 1, in μB | Bader charges likewise", "nearest_atoms": ["W1 | -0.75 -0.10 0.57 | 0.16 0.03 -0.14 | -0.01 0.00 | 3.22 3.19", "O1 | 0.75 0.10 -0.57 | 0.04 0.36 -0.05 | 0.49 0.00 | -0.90 -1.12", "O2 | -1.73 0.74 -0.79 | -0.03 0.00 -0.06 | -0.01 0.00 | -1.22 -1.26", "O3 | -0.36 -1.59 -0.64 | -0.01 -0.03 0.05 | 0.44 0.00 | -0.98 -1.21", "O4 | 0.34 1.35 1.35 | 0.09 0.04 0.11 | 0.03 0.00 | -1.22 -1.26", "O5 | -2.01 -1.52 1.24 | -0.09 -0.12 0.07 | 0.01 0.00 | -1.26 -1.28", "O6 | -2.09 0.94 1.74 | 0.08 -0.04 -0.07 | 0.00 0.00 | -1.29 -1.29", "O7 | 0.52 -1.24 1.77 | 0.00 0.04 -0.03 | 0.00 0.00 | -1.30 -1.30", "In1 | 1.86 -0.43 -2.40 | -0.03 0.03 0.04 | 0.00 0.00 | 2.00 2.00", "O8 | 3.02 1.04 -1.41 | 0.08 -0.02 -0.04 | 0.01 0.00 | -1.29 -1.30", "In2 | 2.10 2.31 0.16 | -0.04 -0.05 -0.03 | 0.01 0.00 | 1.99 2.01", "O9 | 2.85 -1.75 -0.93 | -0.03 0.02 0.01 | 0.00 0.00 | -1.30 -1.30", "In3 | 1.76 0.17 2.82 | -0.01 0.03 0.01 | 0.00 0.00 | 1.98 1.98", "In4 | -3.33 -0.52 2.78 | 0.03 -0.02 -0.04 | 0.00 0.00 | 1.98 1.97", "In5 | -0.78 -2.71 2.79 | -0.05 0.01 -0.04 | 0.00 0.00 | 1.98 1.98", "In6 | -3.67 -2.72 0.20 | 0.01 0.00 0.03 | 0.00 0.00 | 1.98 1.97"]}, "curves_in_HSE06": {"columns": "x | Q in u½Å | the cell's energy in eV above its own minimum, of W_In–O_i(+2) | of W_In–O_i(+1). Brackets mark a point that the curve leaves out, as one charge's electrons are changing their state there or before it, and a dash one that wasn't obtained.", "points": ["-1.01 | -4.04 | 2.599 | –", "-0.78 | -3.11 | 1.432 | –", "-0.54 | -2.16 | 0.631 | (3.352)", "-0.30 | -1.21 | 0.182 | (2.586)", "0.00 | 0.00 | 0.000 | 1.523", "0.25 | 1.00 | 0.100 | 0.827", "0.50 | 2.00 | 0.361 | 0.356", "0.75 | 3.01 | 0.722 | 0.087", "1.00 | 4.01 | (1.090) | 0.000", "1.32 | 5.27 | (1.353) | 0.138", "1.66 | 6.64 | – | 0.613", "1.98 | 7.94 | – | 1.426", "2.30 | 9.20 | – | 2.634"]}, "repeats": {"HSE06_in_80_sites_at_one_k_point": {"level_above_valence_band_eV": 0.86, "distance_u½Å": 3.99, "relaxation_energies_eV": [1.3, 1.72], "barriers_eV": {"electron": 0.0, "hole": 0.07}, "sum_of_that_cell's_own_two_relaxation_energies_at_those_structures_eV": {"HSE06 in our DFT code": 2.476, "HSE06 in VASP 6.6.1, at 600 eV": 2.467, "the RPA on HSE06's orbitals, in our DFT code, for which one k-point is rough, above all in a narrow gap": 2.428}}, "HSE06_in_320_sites_at_one_k_point": {"level_above_valence_band_eV": 0.91, "distance_u½Å": 3.98, "relaxation_energies_eV": [1.28, 1.75], "barriers_eV": {"electron": 0.0, "hole": 0.05}, "cross_sections_at_300_K_cm²": {"electron": 2.6e-15, "hole": 3.8e-22}}}, "host_crystal": {"primitive_cell_Å": ["5.0785 5.0785 5.0785", "5.0785 -5.0785 -5.0785", "-5.0785 5.0785 -5.0785"], "supercell_matrix": [[-1, 1, 0], [-1, -1, -2], [-1, -2, -1]], "nearest_image_Å": 14.4, "means_over_directions_in_r²SCAN": {"optical_permittivity": 4.31, "static_permittivity": 10.5, "mean_longitudinal_optical_phonon_meV": 70}, "masses_of_one_band_and_valley_in_HSE06": {"electron": {"density_of_states": 0.22, "harmonic_mean": 0.22}, "hole": {"density_of_states": 5.0, "harmonic_mean": 4.4}}}, "notes_on_the_results": {"notes_with_values_in_HSE06_unless_they_name_another_method": ["W_In–O_i(+2) is never the lowest charge (a negative U), by at least 0.21 eV: +3 and +1 are equal at 1.12 eV from the valence band's edge.", "In HSE06 the carrier changes its orbital on the defect between the minima. The curves keep to one orbital, so barriers beyond that change are less sure."]}, "run_times": ["HSE06 relaxation and search for lower electronic states in our DFT code, 3 runs (161 atoms): 27 to 44 s each on one H100.", "HSE06 in our DFT code: both charges' relaxations, the points of both curves, and the searches for lower electronic states, 3 runs (81 to 321 atoms): 114 to 659 s each on one H100.", "HSE06 relaxation of the perfect supercell, and band edges in the primitive cell, in our DFT code, 2 runs (80 to 160 atoms): 11 to 18 s each on one H200.", "HSE06 electron–phonon couplings with the band edges in our DFT code, 2 runs (161 to 321 atoms): 241 to 1,093 s each on one H100.", "DD-r²SCAN in our DFT code: both charges' relaxations, the points of both curves, and the searches for lower electronic states (161 atoms): 261 s on one H100.", "DD-r²SCAN relaxation of the perfect supercell, and band edges in the primitive cell, in our DFT code (160 atoms): 17 s on one H100.", "HISS in our DFT code: both charges' relaxations, the points of both curves, and the searches for lower electronic states (161 atoms): 261 s on one H100.", "HISS relaxation of the perfect supercell, and band edges in the primitive cell, in our DFT code (160 atoms): 38 s on one H200.", "r²SCAN in our DFT code: both charges' relaxations, the points of both curves, and the searches for lower electronic states (161 atoms): 1,200 s on 32 vCPUs (AMD EPYC 9755).", "r²SCAN relaxation of the perfect supercell, and band edges in the primitive cell, in our DFT code (160 atoms): 28 s on 32 vCPUs (AMD EPYC).", "HSE06 relaxation of the perfect supercell, and band edges in the primitive cell, in our DFT code (320 atoms): 21 s on one H100.", "HSE06 search for the two states' crossing in all coordinates, in our DFT code, 2 runs (161 atoms): 102 to 555 s each on one H100.", "two points in the RPA on HSE06's orbitals in our DFT code, in the small cell, 2 runs (81 atoms): 204 to 328 s each on one H100."]}